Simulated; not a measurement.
{"material": "amorphous Hf₀.₆Sc₀.₄O₁.₈ on GaN", "family": "amorphous insulators on GaN and silicon carbide", "design": {"channel": "GaN", "host": "Hf", "guest": "Sc", "share": 0.4, "nitrogen": 0}, "what": "one cell of amorphous Hf₀.₆Sc₀.₄O₁.₈", "formula": "Hf21Sc14O63", "method": "Quenched from the melt with the learned potential PET-MAD, which also gave the vibrations, and relaxed with its cell in r²SCAN (our DFT code). The gap with vibrations is from one snapshot, so its difference from the gap at rest is noisy. A gap is at Γ. It passes over one filled level for every 20 anions, and up to as many empty ones that are spread over fewer than ten atoms. The optical permittivity is from r²SCAN in VASP.", "check_against_measurements": {"summary": "Barriers for holes were compared with 18 photoemission values from three groups, mostly of simple oxides on GaN. A change of insulator within one group's values was 0.63 eV off, against 1.03 eV for predicting no change, but among the metal oxides alone it was hardly better than predicting no change. Barriers for electrons failed the same check (1.6 eV off, no better than no change), and oxynitrides, the interface's own dipole and the other properties are unchecked.", "properties": {"barrier for holes": {"bar": "missed, with an error in a change of 0.63 eV, where 0.5 was allowed and predicting no change gives 1.03", "least_change_taken_as_resolved": "0.65 eV"}}, "failed": {"barrier for electrons": "an error in a change of 1.63 eV, against a bar of 0.50 and 1.60 for predicting no change"}}, "caveats": ["The hybrid's gaps of these glasses can miss those of real films by about 2 eV either way. Silica's is 9.9 eV against a measured 8.9 (Afanas'ev and Stesmans, 2000), and MgO's barriers on GaN are 2.3 eV for holes and 0.1 for electrons, against a measured 1.2 and 2.8 (Supardan and colleagues, 2019)."], "caution": "Some of these results are doubtful; see the notes after them.", "quench_ps": 14.4, "partly_crystallised": false, "density_g_cm3": 7.132, "optical_permittivity_zz": 4.171, "gap_ev": {"r2scan": 4.487, "hse06": 5.639, "dielectric_dependent_pbe0": 6.298, "dielectric_dependent_pbe0_with_vibrations": 6.001}, "cations": {"Hf": {"anions_around": 6.143, "median_bond_angstrom": 2.092}, "Sc": {"anions_around": 6.0, "median_bond_angstrom": 2.116}}, "largest_force_left_ev_angstrom": 0.021, "structure_from_learned_potential": {"lattice_angstrom": [[10.79, 0.0, 0.0], [0.0, 10.79, 0.0], [0.0, 0.0, 10.79]], "sites_fractional": [["O", 0.0832, 0.1289, 0.9461], ["Hf", 0.3942, 0.8669, 0.2491], ["Hf", 0.4205, 0.3486, 0.8135], ["O", 0.5394, 0.3907, 0.9728], ["Hf", 0.8499, 0.8791, 0.4886], ["Hf", 0.614, 0.6493, 0.1764], ["O", 0.053, 0.4088, 0.8871], ["O", 0.8039, 0.3052, 0.3489], ["Sc", 0.6305, 0.3866, 0.5733], ["O", 0.2225, 0.61, 0.9631], ["O", 0.4041, 0.0226, 0.127], ["O", 0.4593, 0.5417, 0.8033], ["O", 0.4805, 0.5212, 0.505], ["O", 0.508, 0.8773, 0.8741], ["Sc", 0.3874, 0.7175, 0.9244], ["Sc", 0.6346, 0.544, 0.8703], ["O", 0.3027, 0.0436, 0.7735], ["O", 0.7117, 0.7049, 0.8104], ["O", 0.5121, 0.7443, 0.6249], ["Hf", 0.6157, 0.0571, 0.4408], ["O", 0.6639, 0.8638, 0.4606], ["Hf", 0.3604, 0.0616, 0.5969], ["O", 0.7921, 0.4288, 0.8876], ["O", 0.9233, 0.051, 0.1249], ["O", 0.7233, 0.3013, 0.1082], ["O", 0.3675, 0.2484, 0.6572], ["O", 0.244, 0.6303, 0.5264], ["O", 0.8051, 0.8656, 0.6675], ["O", 0.0005, 0.1604, 0.3286], ["Hf", 0.1888, 0.6831, 0.1303], ["O", 0.208, 0.2656, 0.183], ["Hf", 0.3187, 0.1439, 0.2751], ["O", 0.7161, 0.0802, 0.9991], ["Hf", 0.4045, 0.0135, 0.9362], ["O", 0.2173, 0.9836, 0.2567], ["O", 0.0382, 0.5668, 0.1508], ["O", 0.5392, 0.0202, 0.6178], ["Sc", 0.1051, 0.4208, 0.2622], ["Hf", 0.0329, 0.9723, 0.2635], ["O", 0.0467, 0.2535, 0.6053], ["O", 0.0017, 0.9362, 0.8179], ["Sc", 0.8675, 0.2213, 0.1959], ["Hf", 0.1326, 0.2857, 0.0053], ["O", 0.9656, 0.5039, 0.3588], ["Sc", 0.4089, 0.4023, 0.1121], ["Sc", 0.6149, 0.8569, 0.7217], ["O", 0.7954, 0.6152, 0.1143], ["Hf", 0.6037, 0.6775, 0.474], ["O", 0.266, 0.88, 0.9422], ["O", 0.8303, 0.8764, 0.9755], ["Sc", 0.8925, 0.5332, 0.5257], ["Sc", 0.9155, 0.4997, 0.0123], ["O", 0.2433, 0.7476, 0.3243], ["O", 0.2573, 0.4506, 0.712], ["O", 0.4998, 0.1733, 0.8866], ["O", 0.8505, 0.8738, 0.2828], ["Sc", 0.338, 0.574, 0.3732], ["Hf", 0.1381, 0.7791, 0.51], ["O", 0.8413, 0.1948, 0.8324], ["Sc", 0.1841, 0.8911, 0.7789], ["O", 0.2767, 0.714, 0.7639], ["O", 0.5874, 0.2429, 0.4554], ["Sc", 0.3818, 0.6094, 0.6513], ["O", 0.0445, 0.7968, 0.1834], ["Hf", 0.1279, 0.5849, 0.7913], ["O", 0.3046, 0.3344, 0.9602], ["Hf", 0.905, 0.2156, 0.4797], ["Hf", 0.2144, 0.3239, 0.5701], ["O", 0.5922, 0.8439, 0.1749], ["Hf", 0.9128, 0.0516, 0.9299], ["Hf", 0.6732, 0.2539, 0.9302], ["Hf", 0.7352, 0.9543, 0.1391], ["O", 0.0294, 0.9352, 0.4475], ["O", 0.9858, 0.341, 0.1161], ["O", 0.8028, 0.0669, 0.5047], ["O", 0.821, 0.3485, 0.5896], ["Hf", 0.9109, 0.6682, 0.2608], ["O", 0.3634, 0.7511, 0.1116], ["O", 0.7138, 0.5605, 0.57], ["Sc", 0.6253, 0.3113, 0.2708], ["O", 0.5438, 0.4816, 0.2295], ["O", 0.6042, 0.3511, 0.7477], ["O", 0.5476, 0.636, 0.0069], ["O", 0.219, 0.4155, 0.4142], ["Hf", 0.8838, 0.7809, 0.8231], ["O", 0.7336, 0.6484, 0.3369], ["O", 0.9495, 0.7145, 0.4605], ["O", 0.4551, 0.2572, 0.2172], ["O", 0.2456, 0.9096, 0.5836], ["O", 0.2705, 0.1693, 0.4598], ["O", 0.9772, 0.6402, 0.8988], ["O", 0.44, 0.0101, 0.3819], ["Sc", 0.9209, 0.3507, 0.7546], ["O", 0.6902, 0.0889, 0.2643], ["O", 0.0013, 0.5042, 0.6679], ["O", 0.2697, 0.5196, 0.202], ["O", 0.061, 0.7479, 0.6873], ["O", 0.4823, 0.7047, 0.3307]]}, "structure_after_r2scan": {"lattice_angstrom": [[10.737, 0.054, 0.134], [0.054, 10.771, 0.048], [0.134, 0.048, 10.844]], "sites_fractional": [["O", 0.0854, 0.1299, 0.9461], ["Hf", 0.3919, 0.867, 0.2469], ["Hf", 0.4206, 0.3468, 0.8127], ["O", 0.5373, 0.3896, 0.9723], ["Hf", 0.85, 0.8805, 0.4916], ["Hf", 0.6113, 0.6499, 0.1738], ["O", 0.0522, 0.4082, 0.8873], ["O", 0.8011, 0.3055, 0.3507], ["Sc", 0.633, 0.3865, 0.5713], ["O", 0.2238, 0.6082, 0.9629], ["O", 0.4023, 0.0231, 0.1236], ["O", 0.4578, 0.5421, 0.8053], ["O", 0.4823, 0.519, 0.5043], ["O", 0.5076, 0.8756, 0.8718], ["Sc", 0.3901, 0.7138, 0.923], ["Sc", 0.6355, 0.5428, 0.8638], ["O", 0.3022, 0.04, 0.7742], ["O", 0.7152, 0.7046, 0.8065], ["O", 0.5119, 0.7423, 0.6265], ["Hf", 0.6151, 0.0584, 0.4385], ["O", 0.6655, 0.8623, 0.4651], ["Hf", 0.3582, 0.0609, 0.5974], ["O", 0.7925, 0.4289, 0.8879], ["O", 0.9258, 0.0497, 0.1249], ["O", 0.7235, 0.307, 0.1096], ["O", 0.3652, 0.2457, 0.66], ["O", 0.2463, 0.6301, 0.5283], ["O", 0.8067, 0.8733, 0.6706], ["O", 0.0011, 0.1612, 0.3257], ["Hf", 0.1894, 0.6824, 0.1277], ["O", 0.2117, 0.2679, 0.1816], ["Hf", 0.3194, 0.1438, 0.2758], ["O", 0.7188, 0.084, 0.0057], ["Hf", 0.4022, 0.0113, 0.9345], ["O", 0.218, 0.9842, 0.2578], ["O", 0.037, 0.567, 0.1502], ["O", 0.5369, 0.0187, 0.6151], ["Sc", 0.1048, 0.4211, 0.2624], ["Hf", 0.0333, 0.9714, 0.263], ["O", 0.048, 0.2525, 0.6026], ["O", 0.0028, 0.9378, 0.8169], ["Sc", 0.8634, 0.2193, 0.1975], ["Hf", 0.1313, 0.2858, 0.0062], ["O", 0.9642, 0.504, 0.3603], ["Sc", 0.4042, 0.3992, 0.1118], ["Sc", 0.6152, 0.8569, 0.7167], ["O", 0.7961, 0.6189, 0.1154], ["Hf", 0.6021, 0.678, 0.4721], ["O", 0.264, 0.8763, 0.945], ["O", 0.8303, 0.8775, 0.976], ["Sc", 0.8944, 0.535, 0.5294], ["Sc", 0.9128, 0.4989, 0.0154], ["O", 0.24, 0.7473, 0.3262], ["O", 0.2588, 0.4502, 0.7122], ["O", 0.5003, 0.1715, 0.8865], ["O", 0.8503, 0.8734, 0.285], ["Sc", 0.3384, 0.5729, 0.3723], ["Hf", 0.1395, 0.7793, 0.5091], ["O", 0.8419, 0.1946, 0.8327], ["Sc", 0.185, 0.8885, 0.7796], ["O", 0.2766, 0.7138, 0.7647], ["O", 0.5842, 0.2427, 0.4556], ["Sc", 0.3824, 0.6078, 0.6516], ["O", 0.0458, 0.7975, 0.1831], ["Hf", 0.1273, 0.5837, 0.7924], ["O", 0.3034, 0.3351, 0.9595], ["Hf", 0.9061, 0.2165, 0.4782], ["Hf", 0.2153, 0.3255, 0.5709], ["O", 0.5921, 0.8445, 0.1739], ["Hf", 0.9151, 0.0527, 0.9306], ["Hf", 0.6723, 0.2541, 0.9333], ["Hf", 0.7377, 0.9526, 0.1408], ["O", 0.0299, 0.9353, 0.4464], ["O", 0.9849, 0.3414, 0.1184], ["O", 0.8024, 0.0687, 0.5013], ["O", 0.8238, 0.3505, 0.5898], ["Hf", 0.9094, 0.6689, 0.2617], ["O", 0.367, 0.7473, 0.1124], ["O", 0.7133, 0.5624, 0.5696], ["Sc", 0.622, 0.3163, 0.2716], ["O", 0.5343, 0.4839, 0.2282], ["O", 0.6059, 0.3529, 0.7464], ["O", 0.5539, 0.6365, 0.0033], ["O", 0.2178, 0.4161, 0.4144], ["Hf", 0.8845, 0.7825, 0.8231], ["O", 0.7303, 0.6465, 0.3338], ["O", 0.9484, 0.7146, 0.4629], ["O", 0.4573, 0.2551, 0.2168], ["O", 0.2441, 0.9093, 0.5833], ["O", 0.2737, 0.1713, 0.4604], ["O", 0.9758, 0.6403, 0.901], ["O", 0.4427, 0.0087, 0.3766], ["Sc", 0.9215, 0.3506, 0.7554], ["O", 0.694, 0.09, 0.2637], ["O", 0.0042, 0.5033, 0.669], ["O", 0.2684, 0.5205, 0.2028], ["O", 0.0594, 0.7463, 0.6888], ["O", 0.4805, 0.7068, 0.3324]]}, "notes_on_the_results": {"known_limit": "Against 12 measured cases on GaN and SiC, ten of this method's conduction edges were within about 0.8 eV, as often high as low. MgO's was about 3 eV too low, and that of an oxide of Al and Ti 1.5 eV too high. So a change in the barrier for electrons between insulators was no better than predicting none. "}, "run_times": ["r²SCAN and HSE06 on the channel's crystal in our DFT code (4 atoms): 11 s on 16 vCPUs (Intel Xeon).", "melt, quench and vibrations of the glass with PET-MAD, 6 runs (98 atoms): 1,134 to 1,281 s each on 4 vCPUs (Intel Xeon).", "r²SCAN relaxation of the glass in our DFT code, 6 runs (98 atoms): 154 to 332 s each on 16 vCPUs (AMD EPYC, Intel Xeon).", "levels of the glass in our DFT code, once with HSE06 and twice with dielectric-dependent PBE0, 6 runs (98 atoms): 350 to 711 s each on 16 vCPUs (AMD EPYC, Intel Xeon).", "melt and quench of the insulator on the channel with PET-MAD, 10 runs (289 atoms): 847 to 1,602 s each on 16 vCPUs (AMD EPYC, Intel Xeon).", "r²SCAN relaxation of the stack in our DFT code, 10 runs (379 atoms): 498 to 1,521 s each on 16 vCPUs (AMD EPYC)."]}